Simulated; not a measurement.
{"formula": "Ga2S3", "space_group": "P6_1", "property": "point defect", "of": {"defect": "interstitial Ga"}, "method": {"name": "r²SCAN supercell at one k-point, searched from several starting structures in PBEsol, corrected for its size, and set against HSE06's band edges", "program": "VASP 6.6.1, with our DFT code for the band edges and the permittivity, and pydefect 0.10.1 for the correction", "known_error": "This sort of defect wasn't checked systematically, but donors' levels deeper than 0.1 eV were 0.4 eV from measured ones on average, and anion vacancies' 0.6 eV; formation energies were 0.5 eV off for Schottky and Frenkel pairs, nearly all in halides, and a like calculation of neutral oxygen vacancies was 0.8 eV off."}, "notes": ["Charges from +3 to −3 were calculated, in a supercell of 90 atoms whose images lie 11.2 Å apart. There, at one mean-value k-point, away from Γ, VASP relaxed 20 defect structures with PBEsol, and then, with r²SCAN, the best at each charge that the defect held. A relaxation stops, often at its first step in the second functional, once it is predicted to gain under 4 meV more in the first or 8 meV in the second, and that gain is counted. One that runs out of steps may have up to 50 meV left. The size correction (after Kumagai and Oba) uses a static permittivity of 8.5 to 10.9 by axis.", "The remaining notes are on the crystal's structure and ground state.", "The gap in r²SCAN is typically 20 to 30% too narrow, by our tests."], "structure": {"cell": {"a": 6.477, "c": 18.14}, "sites": [["Ga", "6a", 0.0055, 0.3316, 0], ["Ga", "6a", 0.0183, 0.364, 0.6636], ["S", "6a", 0.0014, 0.3457, 0.872], ["S", "6a", 0.0149, 0.3337, 0.5363], ["S", "6a", 0.0138, 0.6744, 0.7113]], "relaxed_in": "r²SCAN", "starting_structure": "a calculated one from the Materials Cloud three-dimensional crystals database, as copied in the data set Massive Atomic Diversity"}, "values": {"host_band_gap_eV": 2.93, "stable_charges": [3, 1, 0, -1], "transition_levels": [{"charges": "+3/+1", "above_valence_band_eV": 1.59, "below_conduction_band_eV": 1.34}, {"charges": "+1/0", "above_valence_band_eV": 1.95, "below_conduction_band_eV": 0.98}, {"charges": "0/-1", "above_valence_band_eV": 2.61, "below_conduction_band_eV": 0.31}], "formation_energy_with_fermi_level_at_valence_band_top_eV": {"+3": -2.28, "+2": -0.54, "+1": 0.9, "0": 2.85, "-1": 5.47, "-2": 8.76, "-3": 11.75}, "formation_energy_with_fermi_level_in_mid_gap_eV": 2.11, "growth_for_these_energies": {"favours_the_defect": "most", "chemical_potentials_from_elements_at_0_K_eV": {"Ga": -0.6}, "in_equilibrium_with": ["solid GaS from the Materials Project"]}, "opposite_growth": {"chemical_potentials_from_elements_at_0_K_eV": {"Ga": -2.03}, "in_equilibrium_with": ["elemental S"], "adds_to_formation_energy_eV": 1.43}, "unpaired_electrons": {"+3": 0, "+1": 0, "0": 1, "-1": 0}, "capture_of_a_carrier": {"charge_before": 2, "captures": "electron", "zero_phonon_line_eV": 1.48, "relaxation_energy_eV": 1.01, "mean_phonon_energy_meV": 17, "huang_rhys_factor": 58.5, "classical_barrier_to_nonradiative_capture_eV": 0.06, "emission_peak_if_radiative_eV": null, "emission_width_at_300_K_eV": null}}, "ground_state": {"method": "r²SCAN", "program": "our DFT code", "energy_above_hull_meV_per_atom": 0, "magnetic_order": "none"}, "notes_on_the_results": {"notes": ["Aligned by the mean electrostatic potential, HSE06's valence-band top lies 0.42 eV below r²SCAN's, and its conduction-band bottom 0.20 eV above r²SCAN's, whose gap is 2.31 eV with the supercell's settings. Unless it is said below, a deep level stays put while those edges move, so its depth changes by that edge's shift.", "The level (+3/+1) takes more than one electron at once (negative U), and there the charge +2 lies 0.15 eV higher.", "At a charge of +3, it has 4 S at 2.27 to 2.38 Å, and one Ga atom has moved 1.1 Å away from it. At a charge of +1, it has 3 S at 2.39 to 2.57 Å and 2 Ga at 2.71 to 2.80 Å. At a charge of 0, with one unpaired electron and 43% of the atoms' spin on one Ga, it has 3 S at 2.26 to 2.36 Å and 1 Ga at 2.38 Å, and one S atom has moved 1.2 Å off its site. At a charge of −1, it has 2 S at 2.22 to 2.45 Å and 2 Ga at 2.37 to 2.49 Å, and one Ga atom has moved 1.4 Å towards it.", "At a charge of −3 it or the atoms near it can rearrange, but the best such structure that was found misses being stable by 0.43 eV where it comes nearest: it has 3 S at 2.24 to 2.73 Å and 2 Ga at 2.46 to 2.55 Å, and one Ga atom has moved 0.9 Å off its site.", "From its element at 0 K, whatever else that would form, it costs 0.60 eV less.", "At a charge of +2 the defect can capture an electron from the conduction-band bottom, which frees 1.48 eV. The atoms then move, by 15.0 amu^½ Å in mass-weighted distance, and give 1.01 eV to phonons, so the emission peaks at 0.48 eV. Of that relaxation, 0.03 eV is the correction for the cell's size, mostly for the ions' polarisation beyond it. The motion and its forces are only those within the cell. By the forces that set off that motion, the phonons' mean energy is 17 meV, and so the Huang–Rhys factor is 58. That makes the band 0.31 eV wide at half its height in the cold, and 0.55 eV at 300 K. The two states' parabolas cross 0.06 eV up, which is the classical barrier to capture without light. Any error in HSE06's gap passes into these energies. This capture is at the level (+2/+1), 1.44 eV above the valence-band top and 1.48 eV below the conduction-band bottom. That isn't among the levels above, since the state at a charge of +2 misses being stable by 0.15 eV where it comes nearest. In that state, with one unpaired electron and 43% of the atoms' spin on one Ga, it has 4 S at 2.43 to 2.55 Å, and one Ga atom has moved 1.1 Å away from it. Stiff modes rule the phonons' mean energy, so the Huang–Rhys factor is a lower bound. By these energies so much of what the capture frees goes to phonons that it would hardly give light, so its peak and width are only for information. In our tests in GaN, this method's emission peaks were 0.15 to 0.9 eV too low.", "With the Fermi level less than 0.76 eV above the valence-band top its energy is below zero, so it would form until it had pushed the Fermi level back.", "Each charge's spin was chosen at a k-point that splits degenerate levels, and in PBEsol unless another came close there, so a higher one may be the true one. Only its likeliest places were calculated, so a lower one may have been missed. Only the nearest neighbours are listed, so longer bonds may be left out. HSE06 often makes so wide a gap too narrow, by a few tenths of an eV or, in the widest, by over 2 eV, so levels may lie further from one edge or both than is given, and one just inside the true gap may be missed. The edges' error also passes into the formation energies of charged states, and of those with a shallow or localised carrier."]}, "run_times": {"this_property": ["Our DFT code, r²SCAN single point (30 atoms, 32 k-points): 25 s on 4 vCPUs (AMD EPYC).", "Our DFT code, HSE06 single point with band energies (30 atoms, 32 k-points, bands at 2 k-points): 3.2 min on 32 vCPUs (AMD EPYC).", "Our DFT code, r²SCAN single point with band energies (30 atoms, 50 k-points, bands at 4 k-points): 13 s on 16 vCPUs (AMD EPYC).", "Our DFT code, r²SCAN DFPT Γ-point phonons, permittivity and Born charges with their ground state (30 atoms, 50 k-points, further k-points of its own for the field's response): 4.8 min on 16 vCPUs (AMD EPYC).", "pydefect, finite-size charge corrections, 27 runs: 2 to 3 s each on 4 vCPUs, summing to 56 s.", "Its runs, timed or not, include those on the perfect crystal, and any on an element, but not those behind its hull of competing phases."]}}